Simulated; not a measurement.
{"material": "amorphous GeO₂", "defect": "interstitial Cl", "method": "These results are calculated by density functional theory, in the hybrid HSE06 unless a key names another functional. The film is modelled by 6 periodic cells, with no surface, which were chosen from 11 for a low energy and a wide gap. First the learned potential PET-MAD-S 1.6 quenched them from the melt at about 60 K/ps, with springs to keep hot anions from pairing. r²SCAN then aged each by keeping whichever of over 100 local disturbances lowered it, and r²SCAN+rVV10 relaxed it to zero stress. Plain r²SCAN then relaxed its atoms once more. Each site is a random hollow of a cell. The film only relaxes about the defect, and isn't melted or annealed with it, so an impurity that was there during growth may be bonded otherwise. The search can move the defect by a bond or more, and to another place at each charge. Our plane-wave PAW DFT code relaxed each charge at fixed volume and spin, first in r²SCAN (500 eV) from distorted starts and from the neighbouring charges' structures, and then in HSE06 (450 eV) from the best of those, at the k-point (¼, ¼, ¼), with Γ too for the band edges. Spin–orbit coupling and zero-point motion are left out. Charged cells have Kumagai and Oba's correction, and vertical levels that of Gake et al., both in our own code, with the film's dielectric constants from perturbation theory in r²SCAN, at Γ in one to three of its cells.", "known_error": "In our tests, mostly on vacancies, H and main-group guests in oxides and nitrides, a site's thermodynamic level in HSE06 moved by 0.05 eV in VASP at the same structures (root mean square), by 0.2 in a cell four times as large, and by 0.2 with 60% more starts, which moved a mean of six sites by 0.1. Most hardly moved, and a few by 1 eV or more. Those starts moved HSE06's vertical levels by 0.4 eV, and formation energies in both HSE06 and r²SCAN by 0.2, apart from two sites in Si₃N₄. Where we compared them, HSE06's gaps of such cells lay from about 1.5 eV under measured ones (SiO₂ and AlN) to about 1 over (Nb₂O₅), so whether a level near an edge is in a real film's gap isn't settled.", "check_against_measurements": "In HSE06, eleven vertical levels in amorphous oxides were 0.9 eV from measured absorption, photoemission and detrapping energies (root mean square), which misses our bar of 0.6, though an absorption also has the attraction that these leave out. The error in a change was 1.2 eV, against 2.1 for predicting none. HSE06's thermodynamic levels in two silicate glasses failed against redox potentials in melts: under 80% of pairs were in order, and changes were worse than predicting none. A melt compensates each charge and these cells don't, and the errors follow the defect's charge, by about 1 eV for each unit.", "definitions": "A level is the Fermi level at which two relaxed charges are equal in energy, whatever barrier lies between them. A vertical level keeps the atoms of its first charge, and has no attraction between electron and hole. Each method's edges are its own highest filled and lowest empty levels of the same cell with nothing added. They can be tail states, and they and the film's own traps can lie on the miscoordinated atoms that a fast quench leaves. U is the level at which a charge gains an electron less that at which it loses one. It is given only at sites where every carrier is on or beside the defect, so its mean needn't be the difference of the mean levels. A carrier counts as spread if under about half of it lies in a sphere of 15 atoms' volume. So small a cell can't hold a shallow, hydrogen-like state. A state with no unpaired electron is spin-restricted. Each method has its own state of each charge, which is the lowest that it found, except that one with a spread carrier has to be 0.7 eV lower to count, and one with a carrier trapped elsewhere 0.5 eV. Charges that weren't tried can be lower, as the film itself can trap further carriers. A bond is any contact within 0.45 Å of the covalent radii's sum that no third atom bridges at over 80°. Formation energies have the Fermi level at the method's own valence edge, and exchange atoms with Cl₂ molecules. They leave out what the glass itself gained, where undoing the defect shows a gain. An atom's spin or share is that in its Voronoi cell.", "charges_tried": ["+1", "0", "−1"], "site": "2 of 6", "place_angstrom": [2.39, 4.57, 9.61], "the_host_cells_atoms_by_number_of_bonds_in_r2scan": {"Ge": {"4": 36}, "O": {"2": 72}}, "structure_before_relaxing_made_from_the_r2scan_host": {"lattice_angstrom": [[11.994, -0.055, -0.457], [-0.064, 13.009, -0.021], [-0.457, 0.013, 11.754]], "positions_angstrom": {"Ge1": [7.3, 2.34, 7.74], "Ge2": [1.09, 11.44, 0.11], "Ge3": [5.47, 3.15, 1.85], "Ge4": [3.83, 7.28, 7.82], "Ge5": [9.53, 8.63, 2.75], "Ge6": [8.11, 8.25, 7.25], "Ge7": [3.83, 7.45, 4.79], "Ge8": [6.72, 4.62, 4.1], "Ge9": [0.98, 6.2, 7.11], "Ge10": [3.81, 0.71, 3.23], "Ge11": [1.48, 1.6, 10.77], "Ge12": [1.47, 12.85, 5.11], "Ge13": [7.43, 9.04, 10.18], "Ge14": [3.12, 9.73, 11.31], "Ge15": [3.67, 4.79, 3.41], "Ge16": [11.74, 3.31, 0.39], "Ge17": [9.01, 2.86, 5.45], "Ge18": [10.55, 12.72, -0.31], "Ge19": [7.4, 6.18, 11.47], "Ge20": [8.37, 11.04, 0.94], "Ge21": [4.8, 7.33, 10.65], "Ge22": [1.98, 1.33, 7.74], "Ge23": [4.63, 1.23, 11.28], "Ge24": [10.37, 5.74, 1.64], "Ge25": [10.98, 8.35, 5.73], "Ge26": [3.99, 10.48, 8.29], "Ge27": [5.05, 0.28, 8.36], "Ge28": [9.55, 2.2, 9.81], "Ge29": [11.16, 3.31, 3.51], "Ge30": [7.72, 5.34, 8.5], "Ge31": [1.89, 3.65, 5.6], "Ge32": [5.19, 11.58, 1.57], "Ge33": [1.78, 9.92, 6.02], "Ge34": [0.87, 13.34, 2.28], "Ge35": [10.55, 4.41, 7.74], "Ge36": [6.94, 7.78, 4.35], "O37": [7.86, 2.24, 9.4], "O38": [2.5, 1.13, 2.12], "O39": [5.7, 6.48, 11.89], "O40": [-1.41, 2.97, 9.07], "O41": [10.24, 8.97, 4.3], "O42": [6.8, 4.12, 2.42], "O43": [7.4, 3.29, 4.96], "O44": [4.49, 12.12, 3.08], "O45": [7.03, 4.07, 7.52], "O46": [4.67, 12.85, 0.51], "O47": [6.0, 2.44, 0.37], "O48": [1.86, 9.96, -0.32], "O49": [9.89, 4.22, 6.12], "O50": [8.22, 7.65, 10.91], "O51": [9.85, 2.27, 4.05], "O52": [0.22, 9.52, 6.7], "O53": [3.33, 0.41, 8.34], "O54": [7.82, 8.27, 2.91], "O55": [1.02, 1.81, 9.09], "O56": [7.39, 8.74, 5.74], "O57": [11.37, 11.22, -0.68], "O58": [2.59, 8.61, 5.21], "O59": [0.21, 3.27, 5.37], "O60": [2.58, 3.56, 4.01], "O61": [3.15, 2.06, 10.89], "O62": [9.46, 5.46, 8.6], "O63": [4.46, 10.11, 1.01], "O64": [5.26, 8.08, 3.99], "O65": [5.27, 11.62, 7.91], "O66": [11.98, 2.78, 2.06], "O67": [4.09, 4.27, 1.8], "O68": [0.99, 0.32, 6.7], "O69": [3.06, 6.42, 3.59], "O70": [5.6, 0.65, 9.97], "O71": [11.61, 5.08, 0.57], "O72": [0.65, 2.89, 11.63], "O73": [2.58, 10.77, 7.31], "O74": [4.51, 8.89, 7.85], "O75": [4.41, 6.71, 6.28], "O76": [2.59, 2.71, 6.87], "O77": [0.31, 13.44, 3.92], "O78": [5.04, 4.74, 4.51], "O79": [6.9, 11.31, 1.81], "O80": [9.74, 2.93, 11.39], "O81": [2.06, 7.32, 7.94], "O82": [3.62, 10.73, 9.97], "O83": [7.93, 9.41, 8.55], "O84": [9.83, 8.08, 7.01], "O85": [5.72, 8.79, 10.31], "O86": [9.55, 10.11, 1.82], "O87": [4.5, 6.4, 9.18], "O88": [2.08, 5.3, 6.12], "O89": [3.26, 7.99, 11.12], "O90": [7.21, 6.86, 7.81], "O91": [7.19, 5.08, 10.13], "O92": [11.65, 13.74, 0.64], "O93": [10.46, 4.89, 3.18], "O94": [1.53, 11.14, 4.8], "O95": [1.25, 11.67, 1.85], "O96": [-2.0, 0.58, 10.39], "O97": [11.81, 6.82, 5.54], "O98": [8.61, 1.74, 6.73], "O99": [5.07, 1.9, 3.04], "O100": [8.75, 5.49, 1.02], "O101": [12.15, 5.08, 7.77], "O102": [1.73, 12.87, -0.7], "O103": [9.11, 12.6, 0.67], "O104": [3.1, 0.61, 4.83], "O105": [7.48, 6.12, 4.56], "O106": [7.74, 10.5, 11.05], "O107": [5.89, 1.41, 7.34], "O108": [10.54, 7.45, 1.95], "Cl109": [2.39, 4.57, 9.61]}}, "gap_in_hse06_ev": 5.3, "gap_in_r2scan_ev": 4.03, "levels": [{"charges": "+1/0", "above_valence_edge_in_hse06_ev": 2.15, "below_conduction_edge_in_hse06_ev": 3.15, "above_valence_edge_in_r2scan_ev": 1.13}, {"charges": "0/−1", "above_valence_edge_in_hse06_ev": 2.41, "below_conduction_edge_in_hse06_ev": 2.89, "above_valence_edge_in_r2scan_ev": 1.53}], "vertical_levels": [{"from_charge": "+1", "to_charge": "0", "above_valence_edge_in_hse06_ev": 4.99, "below_conduction_edge_in_hse06_ev": 0.31}, {"from_charge": "0", "to_charge": "+1", "above_valence_edge_in_hse06_ev": -0.23, "below_conduction_edge_in_hse06_ev": 5.53, "notes_on_hse06": ["Here it lies within the valence band."]}, {"from_charge": "0", "to_charge": "−1", "above_valence_edge_in_hse06_ev": 4.92, "below_conduction_edge_in_hse06_ev": 0.38}], "u_by_charge_in_hse06_ev": {"0": 0.26}, "states_in_hse06": [{"charge": "+1", "unpaired_electrons": 0, "carriers": "on or beside the defect", "lowest_of_the_charges_tried_at_fermi_levels": "below 2.15 eV", "formation_energy_in_hse06_ev": -0.87, "formation_energy_in_r2scan_ev": -0.15, "correction_included_in_hse06_ev": 0.39, "bonds_of_the_added_Cl": "O at 1.70 Å", "new_bonds_between_anions": ["O61–Cl109 at 1.70 Å"], "other_minima": [{"uncorrected_energy_over_this_in_hse06_ev": 0.24, "unpaired_electrons": 0}], "unpaired_electrons_tried_in_either_method": [0, 2], "starts": {"HSE06": 2, "r²SCAN": 29}, "largest_force_ev_per_angstrom": 0.027, "relaxed_positions_of_atoms_that_moved_over_0.15_angstrom": {"Ge11": [1.27, 1.55, 10.74], "Ge23": [4.77, 1.16, 11.33], "Cl109": [3.47, 3.55, 10.16]}}, {"charge": "0", "unpaired_electrons": 1, "carriers": "on or beside the defect", "lowest_of_the_charges_tried_at_fermi_levels": "above 2.15 eV and below 2.41 eV", "formation_energy_in_hse06_ev": 1.28, "formation_energy_in_r2scan_ev": 0.98, "bonds_of_the_added_Cl": "none", "atoms_with_most_spin": [{"atom": "Cl109", "spin": 0.8}, {"atom": "O61", "spin": 0.11, "from_the_added_atom_angstrom": 2.5, "bonds": "Ge at 1.74, Ge at 1.75 Å"}], "unpaired_electrons_tried_in_either_method": [1], "starts": {"HSE06": 1, "r²SCAN": 40}, "largest_force_ev_per_angstrom": 0.013, "relaxed_positions_of_atoms_that_moved_over_0.15_angstrom": {"O61": [3.12, 1.94, 10.99], "Cl109": [3.69, 4.13, 9.84]}}, {"charge": "−1", "unpaired_electrons": 0, "lowest_of_the_charges_tried_at_fermi_levels": "above 2.41 eV", "formation_energy_in_hse06_ev": 3.69, "formation_energy_in_r2scan_ev": 2.51, "correction_included_in_hse06_ev": 0.1, "bonds_of_the_added_Cl": "Ge at 2.12 Å", "unpaired_electrons_tried_in_either_method": [0], "starts": {"HSE06": 1, "r²SCAN": 20}, "largest_force_ev_per_angstrom": 0.023, "relaxed_positions_of_atoms_that_moved_over_0.15_angstrom": {"Ge2": [1.38, 11.36, 0.14], "Ge6": [7.95, 8.38, 7.32], "Ge13": [6.94, 9.11, 10.25], "Ge14": [3.61, 9.59, 11.17], "Ge18": [10.78, 12.59, -0.36], "Ge19": [7.14, 6.21, 11.42], "Ge21": [4.11, 6.59, 10.75], "Ge24": [10.22, 5.73, 1.57], "Ge25": [10.87, 8.47, 5.87], "O37": [7.91, 2.02, 9.39], "O39": [5.45, 6.28, 11.85], "O45": [7.17, 4.03, 7.58], "O48": [2.33, 10.01, -0.19], "O50": [7.82, 7.72, 10.87], "O57": [11.65, 11.12, -0.69], "O63": [4.85, 10.05, 0.94], "O71": [11.45, 5.07, 0.5], "O73": [2.61, 10.82, 7.16], "O74": [4.5, 8.93, 7.68], "O76": [2.47, 2.83, 6.88], "O79": [7.05, 11.55, 1.9], "O82": [3.59, 10.77, 9.82], "O83": [7.49, 9.44, 8.61], "O84": [9.69, 8.51, 7.14], "O85": [5.26, 8.84, 10.44], "O87": [4.58, 6.44, 9.05], "O88": [1.87, 5.42, 6.02], "O89": [3.07, 7.91, 11.15], "O93": [10.31, 4.84, 3.09], "O96": [-1.81, 0.49, 10.36], "O97": [11.56, 6.88, 5.87], "O100": [8.59, 5.6, 0.96], "O103": [9.3, 12.5, 0.54], "O106": [7.48, 10.51, 11.13], "Cl109": [2.7, 5.01, 10.9]}}]}